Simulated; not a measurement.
{"formula": "MgZnS2", "space_group": "Pmc2_1", "property": "surface energy and band edges", "of": {"face": "(1 0 0)", "terminations": ["ZnS, with MgS at 1.95 Å beneath it as cut", "MgS, with ZnS at 1.95 Å beneath it as cut"]}, "method": {"name": "r²SCAN on a slab, with HSE06 for the band edges that are marked so", "program": "dft", "known_error": "In our tests on ten faces, ionisation energies were on average 0.4 eV off in HSE06 and 0.8 in r²SCAN, and up to 1.1 and 1.7 too low (MgO), and seven faces' affinities 0.3 and 0.4 eV off on average, and up to 0.9 and 1.2; the surface energy is untested."}, "notes": ["The cut breaks 4.6 Mg–S (2.43 Å) and 4.6 Zn–S (2.36 Å) bonds per nm², for the two new faces together.", "The slab's two sides differ, so its energy and stress are their means, and any pair of numbers is in the order of the terminations.", "The slab is bare and stoichiometric. A learned potential (PET-OMat) chose its cut and starting positions, from which r²SCAN relaxed it, with its middle held. A reconstruction may have been missed.", "The remaining notes are on the crystal's structure and ground state.", "The gap in r²SCAN is typically 20 to 30% too narrow, by our tests."], "structure": {"cell": {"a": 3.906, "b": 6.795, "c": 6.368}, "sites": [["Mg", "2a", 0, 0.1708, 0], ["Zn", "2b", 0.5, 0.336, 0.5], ["S", "2a", 0, 0.1737, 0.3853], ["S", "2b", 0.5, 0.3434, 0.8679]], "relaxed_in": "r²SCAN", "starting_structure": "a calculated one from the Alexandria database", "slab": {"atoms": 40, "thickness_A": 19.5, "surface_cell": {"a": 6.37, "b": 6.79, "gamma": 90.0}}}, "values": {"mean_surface_energy_J_per_m2": 0.56, "ionisation_energy_eV": [6.94, 6.17], "electron_affinity_eV": [3.64, 2.86], "ionisation_energy_hse06_eV": [7.36, 6.62], "electron_affinity_hse06_eV": [3.47, 2.73], "mean_tensile_surface_stress_averaged_over_directions_N_per_m": 0.2, "outer_atoms_move_out_from_slab_middle_A": [{"Zn": -0.46, "S": 0.13}, {"Mg": -0.32, "S": 0.09}]}, "ground_state": {"method": "r²SCAN", "program": "dft", "energy_above_hull_meV_per_atom": 26, "magnetic_order": "none"}, "run_times": {"this_property": ["The learned potential PET-OMat, first guess at the structure, which DFT may not use (8 atoms): 8 s on 4 vCPUs (Intel Xeon).", "The learned potential PET-OMat, screening and relaxations of candidate slabs, 3 runs (at most 128 atoms): from 35 s (1 face) to 4.7 min (13 faces) on 16 vCPUs (AMD EPYC), summing to 6.0 min.", "r²SCAN relaxation in a fixed cell (16 atoms, 15 k-points, cell with vacuum, 4 steps): 22 s on 4 vCPUs (AMD EPYC).", "r²SCAN relaxation in a fixed cell, 5 runs (cell with vacuum): from 13 s (24 atoms, 9 k-points, 4 steps) to 27 s (48 atoms, 9 k-points, 5 steps) on 16 vCPUs (AMD EPYC), summing to 95 s.", "r²SCAN single point, 9 runs: from 8 s (8 atoms, 84 k-points) to 37 s (24 atoms, 24 k-points, cell with vacuum) on 4 vCPUs (AMD EPYC), summing to 2.8 min.", "r²SCAN single point, 4 runs (12 k-points, cell with vacuum): from 12 s (32 atoms) to 20 s (48 atoms) on 16 vCPUs (AMD EPYC), summing to 70 s.", "r²SCAN single point with band energies, 3 runs (cell with vacuum): from 23 s (24 atoms, 24 k-points, bands at 26 k-points) to 40 s (40 atoms, 12 k-points, bands at 16 k-points) on 16 vCPUs (AMD EPYC), summing to 1.7 min.", "r²SCAN single point with band energies, 2 runs (8 atoms, bands at 1 k-point): 7 s (45 k-points) and 8 s (54 k-points) on 4 vCPUs (AMD EPYC).", "HSE06 single point with band energies (8 atoms, 45 k-points, bands at 1 k-point): 9 s on 16 vCPUs (AMD EPYC).", "HSE06 single point, 3 runs (cell with vacuum): from 17 s (24 atoms, 4 k-points) to 31 s (32 atoms, 4 k-points) on 16 vCPUs (AMD EPYC), summing to 69 s.", "Together these used 3.4 vCPU-hours.", "These runs were for 3 cuts of its faces together."]}}